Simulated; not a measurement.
{"formula": "Er3O2F5", "space_group": "Pnma", "property": "phonon spectrum", "method": {"name": "harmonic phonons by finite displacements in r²SCAN", "program": "Our DFT code for the forces and phonopy 4.13 for the interpolation, with our own scripts for the force constants and sums", "known_error": "In our tests of r²SCAN on insulators without moments, the highest optical frequency at Γ, without any longitudinal shift, was typically 1.3% from the measured one (91 crystals) and the entropy at 298 K 1.2% (62), with nine in ten within about 6 and 4%, but one soft polar mode was 30% too low."}, "notes": ["The force constants are from frozen waves at 8 distinct wavevectors, on a superlattice that is at least 10 Å across.", "The LO–TO splitting is from Born charges and ε∞ found by perturbation theory in our DFT code with r²SCAN.", "The optical frequencies at Γ are without the shift of the longitudinal modes.", "The sums over the modes are given whether or not the crystal survives to each temperature, and leave out anharmonicity and thermal expansion.", "The sums also lack the part of the 4f electrons that are held in the core.", "An instability between the calculated wavevectors could be missed, as could a weak one to a uniform strain.", "The Debye temperature is that of a Debye spectrum with the same mean frequency, and can lie far from the usual one, which rests on the sound waves.", "The dispersion's lines are in the reciprocal axes of the conventional cell, and run from Γ up to the wave that doubles the primitive cell. A point with * is interpolated, which is least sure for the lowest branches, and can make a real mode imaginary. At ζ = 0 the longitudinal modes have their shift for that direction. Only the lowest and the highest modes are listed, and … stands for the rest.", "Wavevectors q are in the reciprocal axes of the conventional cell.", "Our tests of these vibrations against measurement had no crystal with a partly filled 4f shell in the core.", "The remaining notes are on the crystal's structure and ground state.", "Er is calculated as trivalent, with its 4f electrons held in the core, so their moment and levels are left out. Its PAW file is pslibrary's, regenerated with an added f projector that was set by agreement with VASP.", "The gap in r²SCAN is usually too narrow, but the 4f levels that are left out, above all Pr's and Tb's, can really lie inside a wide gap, and make the real one narrower still."], "structure": {"cell": {"a": 5.557, "b": 16.897, "c": 5.294}, "sites": [["Er", "4c", 0.2383, 0.25, 0.0415], ["Er", "8d", 0.1737, 0.0972, 0.4622], ["O", "8d", 0.0378, 0.6684, 0.7973], ["F", "4c", 0.1134, 0.25, 0.6385], ["F", "8d", 0.115, 0.5137, 0.7158], ["F", "8d", 0.1646, 0.6261, 0.3269]], "relaxed_in": "r²SCAN", "starting_structure": "a calculated one from the Materials Project"}, "values": {"has_imaginary_modes": false, "highest_frequency_cm-1": 628, "optical_frequencies_at_gamma_cm-1": [38, 42, 49, 63, 66, 76, 77, 86, 92, 100, 101, 101, 103, 112, 115, 129, 132, 134, 135, 138, 138, 138, 140, 140, 142, 142, 146, 152, 159, 160, 172, 172, 175, 185, 191, 192, 193, 194, 197, 201, 203, 204, 205, 208, 214, 216, 217, 223, 229, 231, 232, 232, 239, 248, 251, 254, 255, 259, 260, 270, 270, 272, 276, 281, 297, 299, 306, 315, 322, 328, 331, 331, 331, 336, 341, 341, 342, 342, 347, 357, 359, 363, 376, 376, 379, 387, 387, 388, 391, 392, 413, 416, 417, 421, 422, 426, 430, 431, 453, 456, 467, 469, 472, 485, 488, 494, 497, 541, 547, 549, 588, 589, 592, 607, 607, 612, 615], "highest_longitudinal_frequency_at_gamma_cm-1": 628, "frequencies_at_zone_boundary_cm-1": {"q = (0, 1/2, 0)": [20, 20, 25, 25, 47, 47, 62, 62, 77, 77, 96, 96, 104, 104, 105, 105, 113, 113, 131, 131, 137, 137, 137, 137, 139, 139, 142, 142, 145, 145, 152, 152, 165, 165, 182, 182, 184, 184, 194, 194, 198, 198, 200, 200, 208, 208, 210, 210, 215, 215, 232, 232, 234, 234, 238, 238, 246, 246, 256, 256, 258, 258, 270, 270, 279, 279, 283, 283, 305, 305, 317, 317, 332, 332, 335, 335, 338, 338, 341, 341, 348, 348, 361, 361, 375, 375, 384, 384, 387, 387, 391, 391, 413, 413, 420, 420, 421, 421, 432, 432, 454, 454, 468, 468, 472, 472, 486, 486, 496, 496, 548, 548, 589, 589, 590, 590, 607, 607, 613, 613], "q = (0, 1/2, 1/2)": [58, 58, 71, 71, 79, 79, 92, 92, 95, 95, 95, 95, 99, 99, 113, 113, 117, 117, 121, 121, 122, 122, 134, 134, 142, 142, 148, 148, 156, 156, 156, 156, 158, 158, 168, 168, 179, 179, 180, 180, 187, 187, 196, 196, 203, 203, 214, 214, 219, 219, 225, 225, 229, 229, 237, 237, 244, 244, 260, 260, 268, 268, 272, 272, 282, 282, 293, 293, 296, 296, 318, 318, 326, 326, 334, 334, 346, 346, 352, 352, 357, 357, 362, 362, 369, 369, 378, 378, 388, 388, 394, 394, 410, 410, 413, 413, 423, 423, 427, 427, 442, 442, 447, 447, 475, 475, 485, 485, 520, 520, 557, 557, 568, 568, 594, 594, 601, 601, 614, 614], "q = (0, 0, 1/2)": [58, 58, 72, 72, 78, 78, 88, 88, 92, 92, 103, 103, 105, 105, 108, 108, 111, 111, 122, 122, 123, 123, 140, 140, 141, 141, 147, 147, 148, 148, 157, 157, 167, 167, 168, 168, 174, 174, 181, 181, 187, 187, 197, 197, 203, 203, 211, 211, 221, 221, 225, 225, 230, 230, 237, 237, 245, 245, 256, 256, 269, 269, 273, 273, 282, 282, 291, 291, 303, 303, 314, 314, 324, 324, 334, 334, 349, 349, 350, 350, 357, 357, 365, 365, 366, 366, 377, 377, 388, 388, 398, 398, 402, 402, 417, 417, 422, 422, 428, 428, 442, 442, 446, 446, 475, 475, 484, 484, 520, 520, 559, 559, 566, 566, 595, 595, 600, 600, 614, 614], "q = (1/2, 0, 1/2)": [59, 59, 76, 76, 80, 80, 91, 91, 94, 94, 95, 95, 104, 104, 107, 107, 110, 110, 122, 122, 126, 126, 130, 130, 137, 137, 142, 142, 146, 146, 151, 151, 163, 163, 170, 170, 180, 180, 181, 181, 188, 188, 200, 200, 206, 206, 216, 216, 221, 221, 231, 231, 245, 245, 250, 250, 254, 254, 257, 257, 268, 268, 273, 273, 281, 281, 284, 284, 308, 308, 313, 313, 325, 325, 327, 327, 340, 340, 349, 349, 362, 362, 374, 374, 378, 378, 386, 386, 397, 397, 401, 401, 420, 420, 423, 423, 424, 424, 431, 431, 461, 461, 463, 463, 472, 472, 474, 474, 540, 540, 543, 543, 556, 556, 561, 561, 598, 598, 605, 605], "q = (1/2, 0, 0)": [63, 63, 79, 79, 87, 87, 92, 92, 93, 93, 98, 98, 99, 99, 113, 113, 120, 120, 124, 124, 131, 131, 131, 131, 138, 138, 146, 146, 149, 149, 152, 152, 168, 168, 173, 173, 175, 175, 189, 189, 194, 194, 199, 199, 201, 201, 209, 209, 212, 212, 222, 222, 236, 236, 241, 241, 242, 242, 243, 243, 269, 269, 274, 274, 293, 293, 301, 301, 308, 308, 308, 308, 320, 320, 328, 328, 335, 335, 346, 346, 362, 362, 368, 368, 369, 369, 370, 370, 385, 385, 388, 388, 416, 416, 421, 421, 428, 428, 435, 435, 466, 466, 467, 467, 479, 479, 483, 483, 551, 551, 557, 557, 559, 559, 570, 570, 604, 604, 615, 615], "q = (1/2, 1/2, 1/2)": [65, 65, 65, 65, 87, 87, 87, 87, 95, 95, 95, 95, 105, 105, 105, 105, 115, 115, 115, 115, 130, 130, 130, 130, 139, 139, 139, 139, 148, 148, 148, 148, 166, 166, 166, 166, 181, 181, 181, 181, 194, 194, 194, 194, 210, 210, 210, 210, 227, 227, 227, 227, 247, 247, 247, 247, 257, 257, 257, 257, 269, 269, 269, 269, 284, 284, 284, 284, 309, 309, 309, 309, 327, 327, 327, 327, 344, 344, 344, 344, 366, 366, 366, 366, 384, 384, 384, 384, 400, 400, 400, 400, 419, 419, 419, 419, 429, 429, 429, 429, 462, 462, 462, 462, 474, 474, 474, 474, 541, 541, 541, 541, 558, 558, 558, 558, 602, 602, 602, 602], "q = (1/2, 1/2, 0)": [71, 71, 71, 71, 90, 90, 90, 90, 94, 94, 94, 94, 108, 108, 108, 108, 122, 122, 122, 122, 132, 132, 132, 132, 140, 140, 140, 140, 152, 152, 152, 152, 169, 169, 169, 169, 185, 185, 185, 185, 194, 194, 194, 194, 206, 206, 206, 206, 217, 217, 217, 217, 239, 239, 239, 239, 243, 243, 243, 243, 270, 270, 270, 270, 300, 300, 300, 300, 305, 305, 305, 305, 323, 323, 323, 323, 343, 343, 343, 343, 364, 364, 364, 364, 370, 370, 370, 370, 387, 387, 387, 387, 418, 418, 418, 418, 432, 432, 432, 432, 467, 467, 467, 467, 481, 481, 481, 481, 553, 553, 553, 553, 566, 566, 566, 566, 610, 610, 610, 610]}, "dispersion_cm-1": {"(ζ, 0, 0)": {"ζ = 0": [0, 0, 0, 38, 42, 49, 63, 66, 76, 77, 86, 92, 100, 101, 101, 103, 112, "…", 592, 607, 612, 615, 628], "ζ = 1/4*": [41, 46, 62, 64, 65, 67, 68, 73, 75, 97, 98, 105, 105, 106, 109, "…", 586, 603, 610, 615, 622], "ζ = 1/2": [63, 63, 79, 79, 87, 87, 92, 92, 93, 93, 98, 98, 99, 99, 113, 113, 120, 120, 124, 124, 131, 131, 131, 131, 138, 138, 146, 146, 149, 149, "…", 557, 557, 559, 559, 570, 570, 604, 604, 615, 615]}, "(0, ζ, 0)": {"ζ = 0": [0, 0, 0, 38, 42, 49, 66, 66, 76, 86, 92, 100, 101, 101, 103, 106, 112, 115, "…", 592, 607, 607, 612, 615], "ζ = 1/4*": [10, 13, 23, 31, 37, 55, 65, 66, 70, 82, 97, 98, 98, 104, 105, "…", 591, 607, 607, 612, 614], "ζ = 1/2": [20, 20, 25, 25, 47, 47, 62, 62, 77, 77, 96, 96, 104, 104, 105, 105, 113, 113, 131, 131, 137, 137, 137, 137, 139, 139, 142, 142, 145, 145, "…", 548, 548, 589, 589, 590, 590, 607, 607, 613, 613]}, "(0, 0, ζ)": {"ζ = 0": [0, 0, 0, 38, 42, 49, 63, 66, 76, 77, 86, 92, 100, 101, 101, 103, 112, "…", 592, 607, 607, 615, 618], "ζ = 1/4*": [33, 47, 57, 61, 67, 69, 73, 73, 75, 85, 93, 99, 104, 105, 107, "…", 595, 602, 604, 616, 616], "ζ = 1/2": [58, 58, 72, 72, 78, 78, 88, 88, 92, 92, 103, 103, 105, 105, 108, 108, 111, 111, 122, 122, 123, 123, 141, 141, 141, 141, 147, 147, 148, 148, "…", 559, 559, 566, 566, 595, 595, 600, 600, 614, 614]}}, "density_of_states": {"bin_width_cm-1": 40, "percent_of_modes": [0, 5, 10, 11, 9, 9, 8, 6, 8, 9, 7, 5, 2, 4, 3, 3]}, "mean_frequency_cm-1": 284, "mean_frequency_by_element_cm-1": {"Er": 150, "O": 467, "F": 291}, "debye_temperature_of_the_mean_frequency_K": 544, "widest_gap_cm-1": 7, "branch_groups": [{"branches": 100, "range_cm-1": [0, 435], "kinetic_energy_percent": {"F": 55, "Er": 35}}, {"branches": 20, "range_cm-1": [442, 628], "kinetic_energy_percent": {"O": 73, "F": 24}}], "zero_point_energy_meV_per_atom": 52.8, "vibrational_free_energy_meV_per_atom": {"50 K": 53, "100 K": 50, "200 K": 39, "298 K": 19, "600 K": -82, "1000 K": -273}, "vibrational_entropy_J_per_K_mol_atoms": {"50 K": 1.7, "100 K": 6.3, "200 K": 15.8, "298 K": 23.6, "600 K": 39.3, "1000 K": 51.7}, "isochoric_heat_capacity_J_per_K_mol_atoms": {"50 K": 3.8, "100 K": 9.9, "200 K": 17.5, "298 K": 20.9, "600 K": 23.8, "1000 K": 24.5}, "isochoric_specific_heat_at_298_K_J_per_g_K": 0.332, "mean_on_site_force_constant_N_per_m": {"Er": 282, "O": 217, "F": 109}, "rms_displacement_along_one_axis_at_298_K_Å": {"Er": 0.064, "O": 0.071, "F": 0.101}, "rms_displacement_along_one_axis_at_0_K_Å": {"Er": 0.029, "O": 0.051, "F": 0.061}, "rms_displacement_by_axis_at_298_K_Å": {"Er": {"a": 0.06, "b": 0.068, "c": 0.063}, "O": {"a": 0.067, "b": 0.072, "c": 0.074}, "F": {"a": 0.1, "b": 0.107, "c": 0.096}}}, "ground_state": {"method": "r²SCAN", "program": "our DFT code", "energy_above_hull_meV_per_atom": 0, "magnetic_order_without_4f_moments": "none"}, "notes_on_the_results": {"notes": ["The zone's boundary is listed only where a wave doubles the cell. The softest mode there has 79% of its kinetic energy on Er and 17% on F, and moves the atoms mostly along c."]}, "run_times": {"this_property": ["Our DFT code, r²SCAN single point (40 atoms, 32 k-points): 93 s on 4 vCPUs (Intel Xeon).", "Our DFT code, r²SCAN single point, 141 runs: from 17 s (40 atoms, 32 k-points) to 89 s (80 atoms, 16 k-points) on 16 vCPUs (AMD EPYC), summing to 1.9 h.", "Our DFT code, r²SCAN DFPT permittivity and Born charges with their ground state (40 atoms, 18 k-points): 4.4 min on 16 vCPUs (AMD EPYC).", "phonopy, phonon spectrum and thermal properties from given force constants (40 atoms): 18 s on 4 vCPUs (Intel Xeon).", "phonopy, phonon density of states from given force constants (40 atoms): 4 s on 4 vCPUs (Intel Xeon).", "phonopy, phonon dispersion from given force constants (40 atoms): 3 s on 4 vCPUs (Intel Xeon).", "Together these used 32 vCPU-hours."]}}